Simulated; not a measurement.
{"series": "Ions by the loss of OH2 from B(OH2)X3, in the gas", "what_changes": "the ligand X", "about": "These values are gathered from the members' own records, and the series may have further members that aren't given here. A pair of members is compared in the methods that have both. The methods disagree on it if two put it in opposite orders, each by more than any stated margin, and it's otherwise too close to tell if one is within that margin. Signs are counted likewise. A percentage is null where the mean size is within the margin. Agreement between methods doesn't show that they're right.", "quantities": [{"quantity": "the threshold at 0 K of dissociative ionisation, in eV", "methods_and_checks": ["A threshold is the least energy that an electron has to bring for the parts at rest, with no barrier or resonance calculated, and a negative one means that the step gives out energy. Single points in PySCF, in a triple-zeta basis with diffuse functions (quadruple zeta for CCSD(T)), on ωB97X-D3(BJ) structures, with a shared spin–orbit shift and, unless the value is vertical, zero-point energy. A member may never have been made. Each ion has the lowest form that any start reached. Other isomers weren't searched for, and may lie lower. The check that follows covers only the members that are marked as within it. On 16 measured thresholds of dissociative ionisation (of halomethanes, three hydrides and three carbonyls), ωB97M-V is off by a mean of 0.25 eV (2.1%), which passes the limit of 3% that was set beforehand, as do its trends."], "members": [{"member": "e⁻ + BH3(OH2) → BH3⁺ + H2O + 2 e⁻ (X = H)", "ωB97M-V": 12.35, "PBE0-D3(BJ)": 12.3, "r²SCAN-D4": 12.25, "B2GP-PLYP-D3(BJ)": 12.26, "CCSD(T)": 12.42}, {"member": "e⁻ + BMe3(OH2) → BMe3⁺ + H2O + 2 e⁻ (X = Me)", "ωB97M-V": 9.84, "PBE0-D3(BJ)": 9.65, "r²SCAN-D4": 9.53, "B2GP-PLYP-D3(BJ)": 9.81, "CCSD(T)": 10.01}, {"member": "e⁻ + BF3(OH2) → BF3⁺ + H2O + 2 e⁻ (X = F)", "note": "ωB97M-V is 0.37 eV from CCSD(T) for this value, so the main value is unsure.", "ωB97M-V": 15.54, "PBE0-D3(BJ)": 15.38, "r²SCAN-D4": 15.16, "B2GP-PLYP-D3(BJ)": 15.73, "CCSD(T)": 15.91}, {"member": "e⁻ + BCl3(OH2) → BCl3⁺ + H2O + 2 e⁻ (X = Cl)", "ωB97M-V": 11.65, "PBE0-D3(BJ)": 11.46, "r²SCAN-D4": 11.34, "B2GP-PLYP-D3(BJ)": 11.57, "CCSD(T)": 11.74}], "agreement": {"margin": 0.05, "all methods": {"on_each_member's_sign": {"agree": 4, "disagree": 0}, "on_each_pair's_order": {"agree": 6, "disagree": 0}}, "PBE0-D3(BJ) against ωB97M-V": {"on_each_member's_sign": {"agree": 4, "disagree": 0}, "on_each_pair's_order": {"agree": 6, "disagree": 0}, "mean_difference": -0.147, "mean_absolute_difference_as_percent_of_the_mean_size": 1.2, "mean_absolute_difference_in_changes_between_members_as_percent_of_their_mean_size": 2.5}, "r²SCAN-D4 against ωB97M-V": {"on_each_member's_sign": {"agree": 4, "disagree": 0}, "on_each_pair's_order": {"agree": 6, "disagree": 0}, "mean_difference": -0.275, "mean_absolute_difference_as_percent_of_the_mean_size": 2.2, "mean_absolute_difference_in_changes_between_members_as_percent_of_their_mean_size": 4.7}, "B2GP-PLYP-D3(BJ) against ωB97M-V": {"on_each_member's_sign": {"agree": 4, "disagree": 0}, "on_each_pair's_order": {"agree": 6, "disagree": 0}, "mean_difference": -0.0025, "mean_absolute_difference_as_percent_of_the_mean_size": 0.8, "mean_absolute_difference_in_changes_between_members_as_percent_of_their_mean_size": 5.0}, "CCSD(T) against ωB97M-V": {"on_each_member's_sign": {"agree": 4, "disagree": 0}, "on_each_pair's_order": {"agree": 6, "disagree": 0}, "mean_difference": 0.175, "mean_absolute_difference_as_percent_of_the_mean_size": 1.4, "mean_absolute_difference_in_changes_between_members_as_percent_of_their_mean_size": 5.5}}}, {"quantity": "the threshold at 0 K of dissociative attachment, with the electron on what remains, in eV", "methods_and_checks": ["A threshold is the least energy that an electron has to bring for the parts at rest, with no barrier or resonance calculated, and a negative one means that the step gives out energy. Single points in PySCF, in a triple-zeta basis with diffuse functions (quadruple zeta for CCSD(T)), on ωB97X-D3(BJ) structures, with a shared spin–orbit shift and, unless the value is vertical, zero-point energy. A member may never have been made. Each ion has the lowest form that any start reached. Other isomers weren't searched for, and may lie lower. Thresholds of attachment aren't checked against measurements."], "members": [{"member": "e⁻ + BF3(OH2) → BF3⁻ + H2O (X = F)", "ωB97M-V": 0.91, "PBE0-D3(BJ)": 0.76, "r²SCAN-D4": 0.74, "B2GP-PLYP-D3(BJ)": 0.87, "CCSD(T)": 0.92}, {"member": "e⁻ + BCl3(OH2) → BCl3⁻ + H2O (X = Cl)", "ωB97M-V": -0.17, "PBE0-D3(BJ)": -0.36, "r²SCAN-D4": -0.45, "B2GP-PLYP-D3(BJ)": -0.3, "CCSD(T)": -0.31}], "agreement": {"margin": 0.05, "all methods": {"on_each_member's_sign": {"agree": 2, "disagree": 0}, "on_each_pair's_order": {"agree": 1, "disagree": 0}}, "PBE0-D3(BJ) against ωB97M-V": {"on_each_member's_sign": {"agree": 2, "disagree": 0}, "on_each_pair's_order": {"agree": 1, "disagree": 0}, "mean_difference": -0.17, "mean_absolute_difference_as_percent_of_the_mean_size": 31.5, "mean_absolute_difference_in_changes_between_members_as_percent_of_their_mean_size": 3.7}, "r²SCAN-D4 against ωB97M-V": {"on_each_member's_sign": {"agree": 2, "disagree": 0}, "on_each_pair's_order": {"agree": 1, "disagree": 0}, "mean_difference": -0.225, "mean_absolute_difference_as_percent_of_the_mean_size": 41.7, "mean_absolute_difference_in_changes_between_members_as_percent_of_their_mean_size": 10.2}, "B2GP-PLYP-D3(BJ) against ωB97M-V": {"on_each_member's_sign": {"agree": 2, "disagree": 0}, "on_each_pair's_order": {"agree": 1, "disagree": 0}, "mean_difference": -0.085, "mean_absolute_difference_as_percent_of_the_mean_size": 15.7, "mean_absolute_difference_in_changes_between_members_as_percent_of_their_mean_size": 8.3}, "CCSD(T) against ωB97M-V": {"on_each_member's_sign": {"agree": 2, "disagree": 0}, "on_each_pair's_order": {"agree": 1, "disagree": 0}, "mean_difference": -0.065, "mean_absolute_difference_as_percent_of_the_mean_size": 13.9, "mean_absolute_difference_in_changes_between_members_as_percent_of_their_mean_size": 13.9}}}]}